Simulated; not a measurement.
{"formula": "PuSe2I2", "space_group": "P-1", "property": "band gap", "method": {"name": "HSE06, without phonons or spin–orbit coupling", "program": "dft", "known_error": "We have no test on such magnets, and in our tests on four magnetic dioxides of actinides HSE06 missed the measured gap by 0.3 eV on average."}, "notes": ["Whether the gap is direct is judged in the zone of the magnetic cell, which is twice as large as the crystal's primitive cell and folds its bands.", "Spin–orbit coupling, which is left out, splits a partly filled f shell, and may change this gap markedly.", "The remaining notes are on the crystal's structure and ground state.", "A partly filled 5f shell has several states in r²SCAN, and a calculation can end in one that is up to 0.1 eV per atom above the lowest, with another gap and another ranking of the magnetic orders.", "r²SCAN puts the filled 5f levels of plutonium too high and the empty ones too low, so the real gap may be much wider than r²SCAN's, as it was by 1.5 to 2 eV in our tests of three dioxides.", "r²SCAN+rVV10 can choose the wrong magnetic order, or give one to a crystal that really has none."], "caution": "The crystal's structure or ground state is in some doubt; see the notes after the results.", "structure": {"cell": {"a": 7.63, "b": 7.654, "c": 7.866, "alpha": 86.72, "beta": 64.16, "gamma": 59.87}, "sites": [["Pu", "2i", 0.1483, 0.1409, 0.4975], ["Se", "2i", 0.1666, 0.9371, 0.1832], ["Se", "2i", 0.1873, 0.7671, 0.6314], ["I", "2i", 0.2833, 0.424, 0.2447], ["I", "2i", 0.3316, 0.2013, 0.7574]], "relaxed_in": "r²SCAN+rVV10", "starting_structure": "a calculated one from the Open Quantum Materials Database"}, "values": {"band_gap_eV": 0.84, "gap_type": "indirect, but nearly direct", "least_direct_gap_eV": 0.87, "band_gap_with_spin_orbit_eV": null}, "ground_state": {"method": "r²SCAN+rVV10", "program": "dft", "energy_above_hull_meV_per_atom": 14, "band_gap_eV": 0.5, "band_gap_with_spin_orbit_eV": 0.46, "magnetic_order": "antiferromagnetic"}, "notes_on_the_results": {"notes": ["HSE06 with spin–orbit coupling isn't set up here for magnets. The change that the coupling makes in r²SCAN+rVV10 would leave a gap of 0.80 eV, but what it does to this partly filled shell there needn't hold in HSE06.", "The remaining notes are on the crystal's structure and ground state.", "The ground state's moments on plutonium are the spins alone, without the orbital moments that spin–orbit coupling brings. The real moments on plutonium, and their order, may be quite different, or they may vanish.", "The ground state's band edges weren't searched for again with spin–orbit coupling, so its gap with that may be too wide."]}, "run_times": {"this_property": ["HSE06 single point with band energies, 2 runs (20 atoms, 12 k-points, bands at 8 k-points, spin-polarised): 42 to 64 min each on 32 vCPUs (Intel Xeon).", "PBEsol+U single point, 2 runs (20 atoms, 4 k-points, spin-polarised): 55 s to 9.7 min each on 4 vCPUs (Intel Xeon).", "PBEsol+U search for the lowest filling of the orbitals (20 atoms, 4 k-points, spin-polarised, light settings): 23 min on 4 vCPUs (Intel Xeon).", "Together these used 59 vCPU-hours."]}}